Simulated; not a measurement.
{"formula": "C6H3FeN2O5", "space_group": "C2/c", "property": "band gap and magnetic moments under pressure", "method": {"name": "r²SCAN+rVV10, from cells of slightly less and more volume with the shape and atoms relaxed, at 0 K", "program": "dft", "known_error": "In our tests of r²SCAN on nine mostly stiff crystals without moments, the gap's dE/d ln V was on average 1.0 eV from the measured one and its dE/dP 7 meV per GPa, though a soft crystal's error per GPa can be many times that, and those tests say nothing of a magnet's slopes."}, "notes": ["The remaining notes are on the crystal's structure and ground state.", "Without a U, the gap in r²SCAN+rVV10 of a compound with moments on an open d shell can be several times too narrow.", "r²SCAN+rVV10 can choose the wrong magnetic order, or give one to a crystal that really has none."], "structure": {"cell": {"a": 7.868, "b": 9.233, "c": 18.781, "beta": 91.4}, "sites": [["Fe", "4c", 0.25, 0.25, 0], ["Fe", "4e", 0, 0.0241, 0.25], ["C", "8f", 0.0163, 0.2464, 0.8769], ["C", "8f", 0.0266, 0.4786, 0.8966], ["C", "8f", 0.0543, 0.0935, 0.8964], ["C", "8f", 0.0622, 0.3743, 0.4282], ["C", "8f", 0.0933, 0.3112, 0.6726], ["C", "8f", 0.2085, 0.252, 0.7275], ["O", "8f", 0.0185, 0.0092, 0.3537], ["O", "8f", 0.0833, 0.2926, 0.0685], ["O", "8f", 0.1228, 0.0728, 0.9562], ["O", "8f", 0.1803, 0.1684, 0.2436], ["O", "8f", 0.1942, 0.1211, 0.7464], ["N", "8f", 0.0889, 0.3517, 0.9187], ["N", "8f", 0.0836, 0.4571, 0.6584], ["H", "8f", 0.1271, 0.3931, 0.48], ["H", "8f", 0.1563, 0.3198, 0.3948], ["H", "8f", 0.1515, 0.5358, 0.685]], "relaxed_in": "r²SCAN+rVV10", "starting_structure": "a measured one from the Crystallography Open Database"}, "values": {"gap_slope_with_pressure_meV_per_GPa": null, "gap_slope_with_log_volume_eV": null, "least_direct_gap_slope_with_log_volume_eV": null, "log_moment_slope_with_log_volume": null, "hydrostatic_bulk_modulus_GPa": null}, "ground_state": {"method": "r²SCAN+rVV10", "program": "dft", "energy_above_hull_meV_per_atom": 195, "band_gap_eV": 0.46, "magnetic_order": "antiferromagnetic"}, "notes_on_the_results": {"notes": ["Under pressure the structure rearranges, with atoms moving by up to 0.12 Å, so the numbers that follow may be far off, and don't count as results. With 2% less and more volume (steps of 0.02 in ln V), and the shape and atoms relaxed, in the same magnetic order, the pressure changes by +0.44 and −0.36 GPa, which is a bulk modulus of 20.0 GPa. Each 1% of volume changes a by 1.00%, b by −0.39% and c by 0.42%, and the angles too. The r²SCAN+rVV10 gap changes by −24 meV when squeezed and by +18 meV when stretched, so dE/d ln V is 1.05 eV and dE/dP is −52.6 meV per GPa. The gap stays direct, so the least direct gap has nearly the same slope. The integral of the spin density's size, which is 0.29 μB per atom, changes by −0.09% when squeezed and by +0.09% when stretched, so d ln m/d ln V is 0.05.", "The remaining notes are on the crystal's structure and ground state.", "Its volume ends 7% smaller and its cell's a ends 7% shorter than in the measured structure from which it began.", "An atom of Fe has a shortest bond of 1.90 Å, against 2.07 in the starting structure."]}, "run_times": {"this_property": ["r²SCAN+rVV10 relaxation in a fixed cell, 9 runs (136 atoms, 32 k-points, spin-polarised): from 1.9 min to 7.4 min (both of those: 6 steps) on 16 vCPUs, summing to 41 min.", "r²SCAN+rVV10 single point with band energies, 3 runs (136 atoms, 32 k-points, bands at 32 k-points, spin-polarised): 85 s to 1.8 min each on 16 vCPUs (AMD EPYC), summing to 4.9 min.", "Together these used 12 vCPU-hours."]}}